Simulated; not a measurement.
{"reaction": "[Ti(H₂O)₆]³⁺ + NH₃ ⇌ [Ti(NH₃)(H₂O)₅]³⁺ + H₂O", "what": "Binding of NH₃, to give Ti(III) with 1 × ammonia, at a net charge of +3", "ligand": {"name": "ammonia", "as_a_neutral_molecule": "NH₃", "SMILES_without_its_movable_protons,_and_with_its_donors_numbered": "[NH3:1]"}, "about": "An equilibrium in water at 25 °C and infinite dilution, of the sort that decides what wet etches, cleans and polishes dissolve and keep in solution. A complex here has one central atom, and is given in its lowest form found, with whatever number of bound waters that has. Ions and ligands are crossed to fill series, so many of these species would really precipitate, polymerise or react further, or form too slowly to be seen, and none of that is considered.", "series": ["Binding of NH₃, to give M(III) with 1 × ammonia, at a net charge of +3", "Binding of L, with a charge of 0, to give Ti(III) with 1 × L, at a net charge of +3", "Binding of NH₃, to give Ti(III) with n × ammonia, at a net charge of +3"], "method": {"solvent": "There are two models of the water, both inside a continuum. The fuller one gives each solute 12 explicit outer waters, beyond any that are bound to its centre. The other has no outer waters. The continuum has no hydrogen bonds, and hydrates small or highly charged ions too weakly, so without outer waters a reaction that neutralises charge is often too favourable by many powers of ten.", "structures": "The learned potential OrbMol-v2, with a cheap continuum and corrections from DFT, searched the number of bound waters, the donors, the protons' places, the shape and the conformation. The lowest forms were then relaxed in B3LYP-D4 by PySCF, in C-PCM water with SMD's radii, with def2-SVP on H to F, def2-TZVP on heavier atoms (less the main groups' f functions), and diffuse functions on N, chalcogens and halogens. They were ranked by their free energy in ωB97M-V, the main method, less 8 kJ/mol for each bound water, which is our estimate of its gain from outer waters. The lowest was given outer waters, as were any close second and any likely form with one or two more bound waters, which may last only among outer ones. The lowest of those was then taken, by that method and the potential's vibrations, or by DFT's own where those were in doubt. It's used in every method. The model with no outer waters uses the form from which that cluster was begun, which needn't be its own lowest. Except under its clusters, a species is described below as it is with no outer waters.", "outer_waters": "The learned potential searched about 250 arrangements of the outer waters on that form, and B3LYP-D4 relaxed the whole of the likeliest cluster in which the solute keeps its protons and ligands. Its vibrations are from one-sided differences of DFT's forces, less the potential's estimate of their anharmonic error. A solute X has the chemical potential of X(H₂O)₁₂, less that of (H₂O)₁₂ at a twelfth of the liquid's concentration. One minimum so stands for the liquid's many arrangements. Bound waters may come off as it relaxes, which leaves more than 12 outer ones, and those further ones are subtracted at water's own chemical potential. The solute's conformation isn't searched again among the waters, so it may keep an inner hydrogen bond that they would really open. A free ligand, or an ion with only water's ligands, usually has the mean of two or three independent searches. Any CCSD(T) value with outer waters is ωB97M-V's, plus what CCSD(T) changes in the reaction without them, in which each proton is for this counted as H₃O⁺ less H₂O. There is none if a species has another form among the waters.", "free_energies": "All methods share the terms for nuclear motion: a rigid rotor with B3LYP-D4's unscaled harmonic vibrations, from differences of its forces, with Grimme's free-rotor entropy for modes under about 100 cm⁻¹. Small imaginary wavenumbers, which waters' nearly free turns often give, count as real. The terms include the spin's multiplicity and the symmetry number, which for a complex and its clusters is that of its donors on the nearest ideal polyhedron, halved if it's chiral and its ligand isn't. A linear complex has the whole molecule's, if that is larger. Other forms, conformers and orbital degeneracy aren't counted. Solutes are at 1 mol/L, and water is the pure liquid.", "stand_ins": "So it searched again, with a closed-shell element standing in for the centre, for the outer waters of [Ti(H₂O)₆]³⁺, and for the outer waters of [Ti(NH₃)(H₂O)₅]³⁺. DFT relaxed both results with the real element, and the second was taken if it was clearly lower or a new form.", "energies": "Final energies are single points by PySCF, in the def2-TZVPD basis with density fitting, in SMD's continuum of water at 25 °C, with SMD18's radii for Br and I and at least 2 Å for each metal. Elements past Kr have def2's scalar-relativistic core potentials, and there is no other relativity, no spin–orbit coupling and no counterpoise correction. The second continuum is C-PCM, with 1.2 times the van der Waals radii (1.32 Å for H, and at least 2.4 Å for metals) and no surface tensions. The values in a vacuum are on the same structures. There most ions with two or more negative charges don't bind their last electrons, which only the basis holds in. Open shells are unrestricted. Several fillings of the centre's open shell were tried where its levels lie close.", "water": "With outer waters, a water molecule's chemical potential is the step from (H₂O)₁₂ to (H₂O)₁₃, by the means of about 16 searches of each. Without them, it's that of one molecule in the continuum, at 55.34 mol/L.", "properties": "Charges, spins and Wiberg's bond orders are of ωB97M-V's orbitals in SMD, in intrinsic atomic orbitals that are built on the free atoms' Hartree–Fock orbitals. The frontier levels are that calculation's too, where the lowest empty one is often a diffuse state, and the dipole is about the centre of mass.", "tests": "Of 464 species that were searched again with twice the starts, 13 came out over 14 kJ/mol lower with outer waters, which is 2.5 powers of ten in a constant, and 13 as much higher. The largest fall was 25 kJ/mol. Of 925 searches of outer waters on ions that had several, 1 ended over 25 kJ/mol above their middle one, or the lower of two. Such a stray is left out, but wouldn't be noticed in a complex with a ligand, which nearly always has only one. In 189 reactions with no outer waters, ωB97M-V/def2-QZVPPD was 2.9 kJ/mol from the main method on average (4.2% of their free energies' mean size). In 189 reactions with no outer waters, ωB97M-V by Psi4 was 0.9 kJ/mol from the main method on average (1.3% of their free energies' mean size).", "runs": "The runs below include those on rival forms, whose warnings needn't apply to the forms that are used."}, "results": [{"model": "with 12 outer waters", "equation": "[Ti(H₂O)₆]³⁺ + NH₃ ⇌ [Ti(NH₃)(H₂O)₅]³⁺ + H₂O", "known_error": "Against 553 binding constants that were measured, or follow from measured constants, ωB97M-V's values with 12 outer waters were 2.5 powers of ten off on average (50% of their mean size), with a mean error of +1.8. The other methods' average misses were: PBE0-D3(BJ) 3.3, r²SCAN-D4 2.9, CCSD(T) 2.5 (on 131). Between like-charged cases that differ only in the ion or the ligand, the 2741 changes were off by 67% of their measured mean size, and 92% of the 1754 of a power of ten or more had the right sign. Within one oxidation state, the 2708 changes were off by 67% of their measured mean size, and 92% of the 1736 of a power of ten or more had the right sign. The check of ωB97M-V, whose marks were 2 powers of ten, 50% and 85%, was missed. For the 270 with a ligand that we class, like this one, as binding by one donor, the mean error was +0.3, with a standard deviation of 1.9. For the 23 with this ligand, the mean error was +1.3, with a standard deviation of 1.1. Too few have this case's charges or this ion to give an error for those.", "scatter": "Independent searches of one solute's outer waters scatter by about 6 kJ/mol, which here is a standard deviation of about 1.4 in the value.", "log₁₀ K of binding": {"ωB97M-V": 2.0, "PBE0-D3(BJ)": 2.2, "r²SCAN-D4": 2.0}, "agreement": "The 3 methods agree in sign, and span 0.2, or 10% of ωB97M-V's value. They share the structures and the model of the water, whose errors aren't in that spread."}, {"model": "with no outer waters", "equation": "[Ti(H₂O)₆]³⁺ + NH₃ ⇌ [Ti(NH₃)(H₂O)₅]³⁺ + H₂O", "known_error": "Against 553 binding constants that were measured, or follow from measured constants, ωB97M-V's values with no outer waters were 9.3 powers of ten off on average (185% of their mean size), with a mean error of +9.3. The other methods' average misses were: PBE0-D3(BJ) 10.0, r²SCAN-D4 10.1, LC-ωPBE-D3(BJ) 10.4, CCSD(T) 9.1 (on 188). Between like-charged cases that differ only in the ion or the ligand, the 2741 changes were off by 121% of their measured mean size, and 93% of the 1754 of a power of ten or more had the right sign. Within one oxidation state, the 2708 changes were off by 120% of their measured mean size, and 93% of the 1736 of a power of ten or more had the right sign. The check of ωB97M-V, whose marks were 2 powers of ten, 50% and 85%, was missed. For the 270 with a ligand that we class, like this one, as binding by one donor, the mean error was +6.9, with a standard deviation of 5.1. For the 23 with this ligand, the mean error was +3.0, with a standard deviation of 1.5. Too few have this case's charges or this ion to give an error for those.", "log₁₀ K of binding": {"ωB97M-V": 4.4, "PBE0-D3(BJ)": 5.2, "r²SCAN-D4": 4.4, "LC-ωPBE-D3(BJ)": 5.3}, "agreement": "The 4 methods agree in sign, and span 0.9, or 20% of ωB97M-V's value. They share the structures and the model of the water, whose errors aren't in that spread.", "in_another_continuum": {"ωB97M-V in C-PCM": 5.4}}], "free_energy's_parts_kJ_per_mol": {"ωB97M-V energy in a vacuum": -47.9, "ωB97M-V SMD solvation": 12.6, "B3LYP-D4 nuclear motion, with spin and symmetry": 10.3, "total with no outer waters": -25.0, "ωB97M-V change to the model with outer waters": 13.4, "total with 12 outer waters": -11.6}, "second_search": {"about": "The species were searched again, with twice the starts and other random numbers, and their outer waters once more. The record's other values are the first search's.", "equation": "[Ti(H₂O)₆]³⁺ + NH₃ ⇌ [Ti(NH₃)(H₂O)₅]³⁺ + H₂O", "ωB97M-V's log₁₀ K of binding": {"with 12 outer waters": 1.3, "with no outer waters": 4.9}, "ωB97M-V_free_energy_above_the_first_search's_form_with_no_outer_waters_kJ_per_mol": {"[Ti(H₂O)₆]³⁺": 1.2, "NH₃": 0.0, "[Ti(NH₃)(H₂O)₅]³⁺": -1.8}}, "species": [{"species": "[Ti(H₂O)₆]³⁺", "spin": "doublet", "spins_tried": ["doublet"], "ωB97M-V_⟨S²⟩": 0.751, "coordination_number": 6, "shape": "octahedral", "bonds_to_the_centre": [{"donor": "H₂O", "B3LYP-D4_lengths_Å": [2.049, 2.05, 2.05, 2.051, 2.058, 2.061], "ωB97M-V_bond_orders": [0.42, 0.42, 0.42, 0.42, 0.42, 0.42]}], "ωB97M-V_charges_e": {"Ti": 1.53, "H₂O, on average": 0.25}, "ωB97M-V_spin_on_the_centre": 0.99, "most_positive_proton": {"on": "O", "ωB97M-V_charge_e": 0.458, "B3LYP-D4_bond_length_Å": 0.973}, "ωB97M-V_levels_eV": {"highest filled": -10.042, "lowest empty": -0.329}, "ωB97M-V_dipole_D": 1.3, "ωB97M-V_SMD_solvation_energy_kJ_per_mol": -1933.4, "B3LYP-D4_zero_point_energy_kJ_per_mol": 383.9, "symmetry_number": 24, "searched": {"relaxations by the learned potential": 396, "constitutions ranked by DFT": 10, "forms that DFT began to relax": 12}, "other_forms": [{"form": "[Ti(H₂O)₇]³⁺", "spin": "doublet", "shape": "capped trigonal prismatic", "donors": {"H₂O": 7}, "free_energy_above_it_with_no_outer_waters_kJ_per_mol": {"ωB97M-V": 19.2, "PBE0-D3(BJ)": 24.2, "r²SCAN-D4": 16.5, "LC-ωPBE-D3(BJ)": 26.6}}], "forms_compared_with_outer_waters": {"about": "Each is from its own search, and as DFT left it. Their free energies are by ωB97M-V and the learned potential's vibrations, and are unsure by about 10 kJ/mol. ", "forms": [{"form": "[Ti(H₂O)₆]³⁺", "spin": "doublet", "shape": "octahedral", "donors": {"H₂O": 6}, "free_energy_kJ_per_mol": 0}, {"form": "[Ti(H₂O)₇]³⁺", "spin": "doublet", "shape": "capped trigonal prismatic", "donors": {"H₂O": 7}, "free_energy_kJ_per_mol": 13}]}, "its_clusters_with_outer_waters": [{"hydrogen_bonds_given_to_the_outer_waters": 11, "hydrogen_bonds_taken_from_them": 0, "ωB97M-V_charge_on_them_e": 0.97, "B3LYP-D4_bonds_to_the_centre_Å": {"H₂O": [2.027, 2.053, 2.065, 2.067, 2.072, 2.082]}, "ωB97M-V_chemical_potential_less_that_with_no_outer_waters_kJ_per_mol": -77.7}, {"hydrogen_bonds_given_to_the_outer_waters": 12, "hydrogen_bonds_taken_from_them": 2, "ωB97M-V_charge_on_them_e": 0.96, "B3LYP-D4_bonds_to_the_centre_Å": {"H₂O": [2.046, 2.059, 2.069, 2.07, 2.08, 2.103]}, "ωB97M-V_chemical_potential_less_that_with_no_outer_waters_kJ_per_mol": -73.4}]}, {"species": "NH₃", "spin": "singlet", "most_positive_proton": {"on": "N", "ωB97M-V_charge_e": 0.304, "B3LYP-D4_bond_length_Å": 1.023}, "ωB97M-V_most_negative_donor's_charge_e": -0.91, "ωB97M-V_levels_eV": {"highest filled": -10.225, "lowest empty": 1.528}, "ωB97M-V_dipole_D": 2.06, "ωB97M-V_SMD_solvation_energy_kJ_per_mol": -13.8, "B3LYP-D4_zero_point_energy_kJ_per_mol": 88.7, "symmetry_number": 3, "searched": {"relaxations by the learned potential": 88, "constitutions ranked by DFT": 1, "forms that DFT began to relax": 1}, "its_clusters_with_outer_waters": [{"hydrogen_bonds_given_to_the_outer_waters": 0, "hydrogen_bonds_taken_from_them": 1, "ωB97M-V_charge_on_them_e": -0.11, "ωB97M-V_chemical_potential_less_that_with_no_outer_waters_kJ_per_mol": 13.4}, {"hydrogen_bonds_given_to_the_outer_waters": 0, "hydrogen_bonds_taken_from_them": 1, "ωB97M-V_charge_on_them_e": -0.12, "ωB97M-V_chemical_potential_less_that_with_no_outer_waters_kJ_per_mol": 7.4}, {"hydrogen_bonds_given_to_the_outer_waters": 1, "hydrogen_bonds_taken_from_them": 1, "ωB97M-V_charge_on_them_e": -0.1, "ωB97M-V_chemical_potential_less_that_with_no_outer_waters_kJ_per_mol": 12.0}]}, {"species": "[Ti(NH₃)(H₂O)₅]³⁺", "spin": "doublet", "spins_tried": ["doublet"], "ωB97M-V_⟨S²⟩": 0.751, "coordination_number": 6, "shape": "octahedral", "opposite_each_other": ["H₂O and H₂O", "H₂O and H₂O", "H₂O and NH₃"], "bonds_to_the_centre": [{"donor": "NH₃", "B3LYP-D4_lengths_Å": [2.156], "ωB97M-V_bond_orders": [0.43]}, {"donor": "H₂O", "B3LYP-D4_lengths_Å": [2.043, 2.043, 2.056, 2.056, 2.09], "ωB97M-V_bond_orders": [0.43, 0.43, 0.41, 0.41, 0.38]}], "ωB97M-V_charges_e": {"Ti": 1.52, "NH₃": 0.27, "H₂O, on average": 0.24}, "ωB97M-V_spin_on_the_centre": 0.99, "most_positive_proton": {"on": "O", "ωB97M-V_charge_e": 0.455, "B3LYP-D4_bond_length_Å": 0.972}, "ωB97M-V_levels_eV": {"highest filled": -9.896, "lowest empty": -0.292}, "ωB97M-V_dipole_D": 1.8, "ωB97M-V_SMD_solvation_energy_kJ_per_mol": -1903.9, "B3LYP-D4_zero_point_energy_kJ_per_mol": 421.1, "symmetry_number": 4, "searched": {"relaxations by the learned potential": 132, "constitutions ranked by DFT": 4, "forms that DFT began to relax": 7}, "other_forms": [{"form": "[Ti(NH₃)(H₂O)₆]³⁺", "spin": "doublet", "shape": "pentagonal bipyramidal", "donors": {"NH₃": 1, "H₂O": 6}, "free_energy_above_it_with_no_outer_waters_kJ_per_mol": {"ωB97M-V": 24.0, "PBE0-D3(BJ)": 29.2, "r²SCAN-D4": 21.1, "LC-ωPBE-D3(BJ)": 31.3}}], "B3LYP-D4_harmonic_wavenumbers_cm⁻¹": "32 59 93 100 112 131 142 146 159 169 172 178 186 192 213 218 255 269 276 314 369 386 428 437 442 450 542 556 576 585 591 611 624 1243 1563 1564 1565 1568 1570 1570 1573 3434 3542 3545 3720 3722 3724 3725 3730 3802 3805 3806 3807 3809", "B3LYP-D4_atoms_Å": "Ti 0.000 0.000 0.000; N -1.854 1.028 0.392; H -1.877 1.443 1.329; H -2.662 0.399 0.327; H -2.017 1.788 -0.277; O 1.028 1.758 0.172; O -0.919 -1.814 -0.194; O 1.821 -0.949 -0.387; O -0.320 0.371 -1.997; O 0.174 -0.324 2.023; H -0.273 -1.036 2.510; H -1.024 -2.476 0.510; H 1.446 2.098 0.981; H 2.604 -0.455 -0.689; H -0.123 1.206 -2.452; H 1.858 -1.834 -0.789; H 1.170 2.404 -0.540; H -1.295 -2.178 -1.014; H -0.851 -0.182 -2.595; H 0.488 0.332 2.669", "its_clusters_with_outer_waters": [{"hydrogen_bonds_given_to_the_outer_waters": 10, "hydrogen_bonds_taken_from_them": 1, "ωB97M-V_charge_on_them_e": 0.78, "B3LYP-D4_bonds_to_the_centre_Å": {"NH₃": [2.179], "H₂O": [2.041, 2.056, 2.064, 2.081, 2.089]}, "ωB97M-V_chemical_potential_less_that_with_no_outer_waters_kJ_per_mol": -60.3}], "the_first_cluster's_B3LYP-D4_atoms_Å": "Ti 0.000 0.000 0.000; N -1.643 -0.012 1.431; H -1.402 -0.499 2.300; H -2.475 -0.474 1.051; H -1.929 0.937 1.691; O 0.746 1.760 0.713; O -0.564 -1.890 -0.664; O 1.383 -0.004 -1.533; O -1.376 0.875 -1.304; O 1.211 -0.956 1.358; H 1.527 -1.867 1.133; H 0.115 -2.597 -0.565; H 1.484 1.683 1.374; H 1.934 0.833 -1.691; H -1.134 1.712 -1.797; H 1.086 -0.299 -2.443; H 0.869 2.606 0.189; H -0.989 -1.933 -1.557; H -1.707 0.235 -1.980; H 1.898 -0.431 1.845; O 1.263 2.069 -4.333; H 1.542 2.557 -5.146; H 2.003 2.131 -3.691; O 5.189 1.406 1.589; H 5.206 1.125 0.641; H 5.835 0.837 2.035; O 0.664 -0.528 -4.041; H 0.871 0.399 -4.334; H 1.242 -1.115 -4.551; O 2.675 0.993 2.423; H 3.625 1.140 2.155; H 2.623 1.190 3.370; O 1.919 3.397 -6.640; H 2.724 3.068 -7.070; H 2.083 4.345 -6.511; O 1.706 -3.263 0.101; H 1.906 -4.163 0.402; H 2.490 -2.953 -0.406; O -0.627 3.040 -2.667; H -1.312 3.572 -3.099; H -0.008 2.736 -3.385; O 2.875 2.063 -2.049; H 3.741 1.753 -1.693; H 2.563 2.817 -1.509; O -1.719 -1.246 -2.989; H -0.949 -1.048 -3.574; H -2.421 -1.610 -3.549; O 3.593 -1.708 -1.261; H 3.788 -2.073 -2.138; H 2.795 -1.148 -1.391; O 1.153 3.869 -0.802; H 1.077 4.767 -0.448; H 0.450 3.767 -1.491; O 5.047 0.691 -1.050; H 5.885 0.667 -1.536; H 4.662 -0.214 -1.130"}], "run_times": ["a search by a learned potential (OrbMol-v2, with a cheap continuum), with single points by B3LYP-D4 in C-PCM water in PySCF, 5 runs (3 to 22 atoms): 18 to 247 s each on 8 vCPUs (AMD EPYC, Intel Xeon).", "relaxation of the likeliest forms by B3LYP-D4 in C-PCM water, in PySCF, 7 runs (19 to 23 atoms): 220 to 1,537 s each on 8 vCPUs (AMD EPYC, Intel Xeon).", "a search by a learned potential (OrbMol-v2, with a cheap continuum), with single points and forces by B3LYP-D4 in C-PCM water in PySCF, 2 runs (22 to 23 atoms): 231 to 262 s each on 8 vCPUs (AMD EPYC).", "relaxation of the likeliest forms by B3LYP-D4 in C-PCM water, in PySCF, 3 runs (3 to 4 atoms): 17 to 25 s each on 4 vCPUs (AMD EPYC).", "vibrations by B3LYP-D4 in C-PCM water, in PySCF, 3 runs (3 to 4 atoms): 5 to 12 s each on 4 vCPUs (AMD EPYC).", "def2-TZVPD single points in PySCF, in four functionals in SMD water, and in ωB97M-V also in C-PCM and a vacuum, 19 runs (3 to 23 atoms): 11 to 1,172 s each on 4 vCPUs (AMD EPYC, Intel Xeon).", "vibrations by B3LYP-D4 in C-PCM water, in PySCF, 8 runs (19 to 23 atoms): 311 to 856 s each on 16 vCPUs (AMD EPYC).", "a search of outer waters by a learned potential (OrbMol-v2, with a cheap continuum), 11 runs (40 to 58 atoms): 514 to 1,541 s each on 32 vCPUs (AMD EPYC, Intel Xeon).", "relaxation with outer waters by B3LYP-D4 in C-PCM water, in PySCF, 18 runs (40 to 58 atoms): 252 to 3,598 s each on 16 vCPUs (AMD EPYC, Intel Xeon).", "a search of outer waters by a learned potential (OrbMol-v2, with a cheap continuum), with a closed-shell stand-in for the centre, 7 runs (55 to 58 atoms): 924 to 1,801 s each on 32 vCPUs (AMD EPYC, Intel Xeon).", "def2-TZVPD single points in PySCF, in three functionals in SMD water, 5 runs (55 to 56 atoms): 1,453 to 2,302 s each on 16 vCPUs (AMD EPYC, Intel Xeon).", "def2-TZVPD single points in PySCF, in three functionals in SMD water, 2 runs (58 atoms): 938 to 1,071 s each on 32 vCPUs (AMD EPYC, Intel Xeon).", "vibrations with outer waters by B3LYP-D4 in C-PCM water, in PySCF, 19 runs (40 to 56 atoms): 763 to 2,427 s each on 32 vCPUs (AMD EPYC, Intel Xeon).", "def2-TZVPD single points in PySCF, in three functionals in SMD water, 4 runs (40 atoms): 647 to 699 s each on 8 vCPUs (AMD EPYC).", "a search by a learned potential (OrbMol-v2, with a cheap continuum), with single points and forces by B3LYP-D4 in C-PCM water in PySCF, 3 runs (22 to 23 atoms): 194 to 217 s each on 16 vCPUs (AMD EPYC, Intel Xeon)."]}